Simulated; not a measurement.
{"formula": "RbSe6", "space_group": "C2/c", "property": "electric field gradients and quadrupole couplings", "method": {"name": "r²SCAN+rVV10", "program": "dft", "known_error": "In our tests on 74 crystals, 83 quadrupole couplings of various elements lay typically 10% from the measured ones, and within 25% four times in five, though small ones can be far off."}, "notes": ["The gradients are for atoms at rest. Vzz is the tensor's principal value of largest size. A coupling is the size of eQVzz/h, for the isotope's tabulated quadrupole moment Q (Stone, IAEA, INDC(NDS)-0833, 2021). A site's number counts its element's sites in the structure's order."], "caution": "Some of these results are doubtful; see the notes after them.", "values": {"sites": {"Rb": {"Vzz_1e21_V_per_m2": -2.31, "asymmetry": 0.22, "Vzz_axis": "at 45° to its shortest bond (to Se)", "isotope": "87Rb", "quadrupole_coupling_size_MHz": 7.44, "highest_NQR_line_MHz": 3.75}, "Se1": {"Vzz_1e21_V_per_m2": -60.4, "asymmetry": 0.39}, "Se2": {"Vzz_1e21_V_per_m2": -54.4, "asymmetry": 0.45}, "Se3": {"Vzz_1e21_V_per_m2": -51.4, "asymmetry": 0.42}}}, "structure": {"cell": {"a": 10.562, "b": 7.043, "c": 11.193, "beta": 105.19}, "sites": [["Rb", "4e", 0, 0.1768, 0.25], ["Se", "8f", 0.0973, 0.198, 0.5844], ["Se", "8f", 0.1898, 0.5025, 0.6115], ["Se", "8f", 0.2274, 0.4811, 0.8737]], "relaxed_in": "r²SCAN+rVV10", "starting_structure": "a guess, made by putting other elements into another crystal's structure, and relaxing or resizing it with learned potentials"}, "ground_state": {"method": "r²SCAN+rVV10", "program": "dft", "energy_above_hull_meV_per_atom": 20, "magnetic_order": "none"}, "notes_on_the_results": {"notes": ["At Se1, Se2 and Se3, a coarser mesh of k-points may change the gradient by up to a quarter, or by 0.04 × 10²¹ V/m² where it is small."]}, "run_times": {"this_property": ["r²SCAN+rVV10 single point with electric field gradients, 2 runs (14 atoms): 26 s (256 k-points) and 37 s (500 k-points) on 16 vCPUs (Intel Xeon)."]}}